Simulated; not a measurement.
{"material": "amorphous Ba₂P₂O₇ on 4H-SiC", "family": "amorphous insulators on GaN and silicon carbide", "design": {"channel": "4H-SiC", "host": "P", "guest": "Ba", "share": 0.5, "nitrogen": 0}, "what": "one periodic stack of amorphous Ba₂P₂O₇ and 4H-SiC(0001), with two interfaces", "formula": "Ba18C120H24O75P18Si120", "method": "Quenched from the melt with the learned potential PET-MAD, and partly relaxed in r²SCAN with the channel's inner planes held. The barriers use this stack's line-up, HSE06 edges for the channel, and dielectric-dependent PBE0 edges for the vibrating glass. The channel is two mirrored halves, whose backs are capped with hydrogen and face each other across a gap.", "check_against_measurements": {"summary": "Barriers for holes were compared with 18 photoemission values from three groups, mostly of simple oxides on GaN. A change of insulator within one group's values was 0.63 eV off, against 1.03 eV for predicting no change, but among the metal oxides alone it was hardly better than predicting no change. Barriers for electrons failed the same check (1.6 eV off, no better than no change), and oxynitrides, the interface's own dipole and the other properties are unchecked.", "properties": {"barrier for holes": {"bar": "missed, with an error in a change of 0.63 eV, where 0.5 was allowed and predicting no change gives 1.03", "least_change_taken_as_resolved": "0.65 eV"}}, "failed": {"barrier for electrons": "an error in a change of 1.63 eV, against a bar of 0.50 and 1.60 for predicting no change"}}, "known_limit": "Against 12 measured cases on GaN and SiC, ten of this method's conduction edges were within about 0.8 eV, as often high as low. MgO's was about 3 eV too low, and that of an oxide of Al and Ti 1.5 eV too high. So a change in the barrier for electrons between insulators was no better than predicting none.", "caveats": ["By our own rule, a cell is partly crystallised if its cations' strongest Bragg peak is over half a perfect crystal's. Glassy ones have 0.15 to 0.4 of it, and some lie between.", "The hybrid's gaps of these glasses can miss those of real films by about 2 eV either way. Silica's is 9.9 eV against a measured 8.9 (Afanas'ev and Stesmans, 2000), and MgO's barriers on GaN are 2.3 eV for holes and 0.1 for electrons, against a measured 1.2 and 2.8 (Supardan and colleagues, 2019)."], "quench_ps": 13.8, "partly_crystallised": false, "strongest_bragg_peak_of_the_cations": 0.165, "barriers_ev": {"electrons": 2.453, "holes": 2.226}, "r2scan_gap_at_one_k_point_ev": 2.656, "largest_force_left_ev_angstrom": 0.129, "structure_from_learned_potential": {"lattice_angstrom": [[9.228, 5.328, 0.0], [-9.228, 5.328, 0.0], [0.0, 0.0, 49.976]], "sites_fractional": [["Si", 0.001, 0.5056, 0.5454], ["Si", 0.1686, 0.8354, 0.5512], ["Si", 0.9997, 0.9981, 0.5491], ["Si", 0.1652, 0.3293, 0.5488], ["Si", 0.3371, 0.6695, 0.5466], ["Si", 0.3381, 0.1722, 0.5508], ["Si", 0.5022, 0.5045, 0.5497], ["Si", 0.6678, 0.8369, 0.5471], ["Si", 0.5, 0.9988, 0.5477], ["Si", 0.6701, 0.3401, 0.547], ["Si", 0.8364, 0.6711, 0.5459], ["Si", 0.8408, 0.1726, 0.5494], ["C", 0.1701, 0.6701, 0.536], ["C", 0.335, 0.0021, 0.5371], ["C", 0.1685, 0.1669, 0.5363], ["C", 0.3319, 0.499, 0.5366], ["C", 0.5017, 0.835, 0.5342], ["C", 0.5033, 0.3378, 0.5361], ["C", 0.669, 0.6712, 0.5357], ["C", 0.834, 0.0043, 0.5362], ["C", 0.6698, 0.1696, 0.5377], ["C", 0.8342, 0.5029, 0.5336], ["C", 0.0041, 0.8343, 0.5356], ["C", 0.0025, 0.3371, 0.5359], ["Si", 0.1674, 0.6679, 0.4979], ["Si", 0.3328, 0.0003, 0.4988], ["Si", 0.1674, 0.1667, 0.4986], ["Si", 0.3327, 0.499, 0.4983], ["Si", 0.5001, 0.8336, 0.4971], ["Si", 0.5001, 0.3339, 0.4983], ["Si", 0.667, 0.6675, 0.4978], ["Si", 0.8335, 0.001, 0.4982], ["Si", 0.6671, 0.1669, 0.4984], ["Si", 0.833, 0.5004, 0.4967], ["Si", 0.0015, 0.834, 0.4981], ["Si", 0.0006, 0.3334, 0.4978], ["C", 0.1667, 0.5, 0.4855], ["C", 0.3333, 0.8333, 0.4855], ["C", 0.1667, 1.0, 0.4855], ["C", 0.3333, 0.3333, 0.4855], ["C", 0.5, 0.6667, 0.4855], ["C", 0.5, 0.1667, 0.4855], ["C", 0.6667, 0.5, 0.4855], ["C", 0.8333, 0.8333, 0.4855], ["C", 0.6667, 1.0, 0.4855], ["C", 0.8333, 0.3333, 0.4855], ["C", 0.0, 0.6667, 0.4855], ["C", 0.0, 0.1667, 0.4855], ["Si", 0.1667, 0.5, 0.4476], ["Si", 0.3333, 0.8333, 0.4476], ["Si", 0.1667, 1.0, 0.4476], ["Si", 0.3333, 0.3333, 0.4476], ["Si", 0.5, 0.6667, 0.4476], ["Si", 0.5, 0.1667, 0.4476], ["Si", 0.6667, 0.5, 0.4476], ["Si", 0.8333, 0.8333, 0.4476], ["Si", 0.6667, 1.0, 0.4476], ["Si", 0.8333, 0.3333, 0.4476], ["Si", 0.0, 0.6667, 0.4476], ["Si", 0.0, 0.1667, 0.4476], ["C", 0.1667, 0.6667, 0.435], ["C", 0.3333, 0.0, 0.435], ["C", 0.1667, 0.1667, 0.435], ["C", 0.3333, 0.5, 0.435], ["C", 0.5, 0.8333, 0.435], ["C", 0.5, 0.3333, 0.435], ["C", 0.6667, 0.6667, 0.435], ["C", 0.8333, 0.0, 0.435], ["C", 0.6667, 0.1667, 0.435], ["C", 0.8333, 0.5, 0.435], ["C", 0.0, 0.8333, 0.435], ["C", 0.0, 0.3333, 0.435], ["Si", 0.1667, 0.6667, 0.3972], ["Si", 0.3333, 0.0, 0.3972], ["Si", 0.1667, 0.1667, 0.3972], ["Si", 0.3333, 0.5, 0.3972], ["Si", 0.5, 0.8333, 0.3972], ["Si", 0.5, 0.3333, 0.3972], ["Si", 0.6667, 0.6667, 0.3972], ["Si", 0.8333, 0.0, 0.3972], ["Si", 0.6667, 0.1667, 0.3972], ["Si", 0.8333, 0.5, 0.3972], ["Si", 0.0, 0.8333, 0.3972], ["Si", 0.0, 0.3333, 0.3972], ["C", 1.0, 0.5, 0.3847], ["C", 0.1667, 0.8333, 0.3847], ["C", 0.0, 0.0, 0.3847], ["C", 0.1667, 0.3333, 0.3847], ["C", 0.3333, 0.6667, 0.3847], ["C", 0.3333, 0.1667, 0.3847], ["C", 0.5, 0.5, 0.3847], ["C", 0.6667, 0.8333, 0.3847], ["C", 0.5, 1.0, 0.3847], ["C", 0.6667, 0.3333, 0.3847], ["C", 0.8333, 0.6667, 0.3847], ["C", 0.8333, 0.1667, 0.3847], ["Si", 1.0, 0.5, 0.3468], ["Si", 0.1667, 0.8333, 0.3468], ["Si", 0.0, 0.0, 0.3468], ["Si", 0.1667, 0.3333, 0.3468], ["Si", 0.3333, 0.6667, 0.3468], ["Si", 0.3333, 0.1667, 0.3468], ["Si", 0.5, 0.5, 0.3468], ["Si", 0.6667, 0.8333, 0.3468], ["Si", 0.5, 1.0, 0.3468], ["Si", 0.6667, 0.3333, 0.3468], ["Si", 0.8333, 0.6667, 0.3468], ["Si", 0.8333, 0.1667, 0.3468], ["C", 0.1667, 0.6667, 0.3342], ["C", 0.3333, 0.0, 0.3342], ["C", 0.1667, 0.1667, 0.3342], ["C", 0.3333, 0.5, 0.3342], ["C", 0.5, 0.8333, 0.3342], ["C", 0.5, 0.3333, 0.3342], ["C", 0.6667, 0.6667, 0.3342], ["C", 0.8333, 0.0, 0.3342], ["C", 0.6667, 0.1667, 0.3342], ["C", 0.8333, 0.5, 0.3342], ["C", 0.0, 0.8333, 0.3342], ["C", 0.0, 0.3333, 0.3342], ["H", 0.1667, 0.6667, 0.3128], ["H", 0.3333, 0.0, 0.3128], ["H", 0.1667, 0.1667, 0.3128], ["H", 0.3333, 0.5, 0.3128], ["H", 0.5, 0.8333, 0.3128], ["H", 0.5, 0.3333, 0.3128], ["H", 0.6667, 0.6667, 0.3128], ["H", 0.8333, 0.0, 0.3128], ["H", 0.6667, 0.1667, 0.3128], ["H", 0.8333, 0.5, 0.3128], ["H", 0.0, 0.8333, 0.3128], ["H", 0.0, 0.3333, 0.3128], ["Si", 0.0014, 0.5081, 0.0003], ["Si", 0.1707, 0.8355, 0.0022], ["Si", 0.0041, 0.9977, 0.9975], ["Si", 0.1556, 0.328, 0.9982], ["Si", 0.3321, 0.6707, 0.0007], ["Si", 0.3393, 0.171, 0.9989], ["Si", 0.5027, 0.5017, 0.0009], ["Si", 0.669, 0.8333, 0.0014], ["Si", 0.4982, 0.0007, 0.001], ["Si", 0.6698, 0.3394, 0.9976], ["Si", 0.8322, 0.6661, 0.0027], ["Si", 0.8344, 0.1703, 0.0001], ["C", 0.1702, 0.6701, 0.0141], ["C", 0.335, 0.0027, 0.0135], ["C", 0.1674, 0.1686, 0.0112], ["C", 0.3297, 0.4988, 0.0096], ["C", 0.5019, 0.8346, 0.0126], ["C", 0.5036, 0.3377, 0.0124], ["C", 0.6661, 0.6679, 0.0143], ["C", 0.8358, 0.0019, 0.0113], ["C", 0.6658, 0.168, 0.0111], ["C", 0.8326, 0.501, 0.0133], ["C", 0.0016, 0.8323, 0.0126], ["C", 0.9984, 0.3362, 0.0125], ["Si", 0.1672, 0.6672, 0.0511], ["Si", 0.3337, 0.0009, 0.0508], ["Si", 0.1666, 0.1672, 0.0495], ["Si", 0.3318, 0.4988, 0.0498], ["Si", 0.5003, 0.8337, 0.0507], ["Si", 0.501, 0.3342, 0.0501], ["Si", 0.6665, 0.6665, 0.0514], ["Si", 0.8343, 0.0007, 0.0499], ["Si", 0.6664, 0.1673, 0.0499], ["Si", 0.8327, 0.4997, 0.0506], ["Si", 0.0006, 0.8335, 0.0505], ["Si", 0.9998, 0.3335, 0.0503], ["C", 0.1667, 0.5, 0.0629], ["C", 0.3333, 0.8333, 0.0629], ["C", 0.1667, 1.0, 0.0629], ["C", 0.3333, 0.3333, 0.0629], ["C", 0.5, 0.6667, 0.0629], ["C", 0.5, 0.1667, 0.0629], ["C", 0.6667, 0.5, 0.0629], ["C", 0.8333, 0.8333, 0.0629], ["C", 0.6667, 1.0, 0.0629], ["C", 0.8333, 0.3333, 0.0629], ["C", 0.0, 0.6667, 0.0629], ["C", 0.0, 0.1667, 0.0629], ["Si", 0.1667, 0.5, 0.1008], ["Si", 0.3333, 0.8333, 0.1008], ["Si", 0.1667, 1.0, 0.1008], ["Si", 0.3333, 0.3333, 0.1008], ["Si", 0.5, 0.6667, 0.1008], ["Si", 0.5, 0.1667, 0.1008], ["Si", 0.6667, 0.5, 0.1008], ["Si", 0.8333, 0.8333, 0.1008], ["Si", 0.6667, 1.0, 0.1008], ["Si", 0.8333, 0.3333, 0.1008], ["Si", 0.0, 0.6667, 0.1008], ["Si", 0.0, 0.1667, 0.1008], ["C", 0.1667, 0.6667, 0.1134], ["C", 0.3333, 0.0, 0.1134], ["C", 0.1667, 0.1667, 0.1134], ["C", 0.3333, 0.5, 0.1134], ["C", 0.5, 0.8333, 0.1134], ["C", 0.5, 0.3333, 0.1134], ["C", 0.6667, 0.6667, 0.1134], ["C", 0.8333, 0.0, 0.1134], ["C", 0.6667, 0.1667, 0.1134], ["C", 0.8333, 0.5, 0.1134], ["C", 0.0, 0.8333, 0.1134], ["C", 0.0, 0.3333, 0.1134], ["Si", 0.1667, 0.6667, 0.1512], ["Si", 0.3333, 0.0, 0.1512], ["Si", 0.1667, 0.1667, 0.1512], ["Si", 0.3333, 0.5, 0.1512], ["Si", 0.5, 0.8333, 0.1512], ["Si", 0.5, 0.3333, 0.1512], ["Si", 0.6667, 0.6667, 0.1512], ["Si", 0.8333, 0.0, 0.1512], ["Si", 0.6667, 0.1667, 0.1512], ["Si", 0.8333, 0.5, 0.1512], ["Si", 0.0, 0.8333, 0.1512], ["Si", 0.0, 0.3333, 0.1512], ["C", 1.0, 0.5, 0.1636], ["C", 0.1667, 0.8333, 0.1636], ["C", 0.0, 0.0, 0.1636], ["C", 0.1667, 0.3333, 0.1636], ["C", 0.3333, 0.6667, 0.1636], ["C", 0.3333, 0.1667, 0.1636], ["C", 0.5, 0.5, 0.1636], ["C", 0.6667, 0.8333, 0.1636], ["C", 0.5, 1.0, 0.1636], ["C", 0.6667, 0.3333, 0.1636], ["C", 0.8333, 0.6667, 0.1636], ["C", 0.8333, 0.1667, 0.1636], ["Si", 1.0, 0.5, 0.2015], ["Si", 0.1667, 0.8333, 0.2015], ["Si", 0.0, 0.0, 0.2015], ["Si", 0.1667, 0.3333, 0.2015], ["Si", 0.3333, 0.6667, 0.2015], ["Si", 0.3333, 0.1667, 0.2015], ["Si", 0.5, 0.5, 0.2015], ["Si", 0.6667, 0.8333, 0.2015], ["Si", 0.5, 1.0, 0.2015], ["Si", 0.6667, 0.3333, 0.2015], ["Si", 0.8333, 0.6667, 0.2015], ["Si", 0.8333, 0.1667, 0.2015], ["C", 0.1667, 0.6667, 0.2141], ["C", 0.3333, 0.0, 0.2141], ["C", 0.1667, 0.1667, 0.2141], ["C", 0.3333, 0.5, 0.2141], ["C", 0.5, 0.8333, 0.2141], ["C", 0.5, 0.3333, 0.2141], ["C", 0.6667, 0.6667, 0.2141], ["C", 0.8333, 0.0, 0.2141], ["C", 0.6667, 0.1667, 0.2141], ["C", 0.8333, 0.5, 0.2141], ["C", 0.0, 0.8333, 0.2141], ["C", 0.0, 0.3333, 0.2141], ["H", 0.1667, 0.6667, 0.2356], ["H", 0.3333, 0.0, 0.2356], ["H", 0.1667, 0.1667, 0.2356], ["H", 0.3333, 0.5, 0.2356], ["H", 0.5, 0.8333, 0.2356], ["H", 0.5, 0.3333, 0.2356], ["H", 0.6667, 0.6667, 0.2356], ["H", 0.8333, 0.0, 0.2356], ["H", 0.6667, 0.1667, 0.2356], ["H", 0.8333, 0.5, 0.2356], ["H", 0.0, 0.8333, 0.2356], ["H", 0.0, 0.3333, 0.2356], ["O", 0.4663, 0.2983, 0.8994], ["O", 0.9079, 0.7192, 0.8746], ["O", 0.199, 0.8403, 0.9685], ["O", 0.4887, 0.8212, 0.622], ["P", 0.6703, 0.6687, 0.9563], ["O", 0.9652, 0.3652, 0.9291], ["Ba", 0.7515, 0.0929, 0.7825], ["P", 0.5128, 0.8156, 0.7287], ["O", 0.5069, 0.9718, 0.581], ["O", 0.8493, 0.5233, 0.6206], ["O", 0.1275, 0.0536, 0.6745], ["Ba", 0.1539, 0.0257, 0.616], ["O", 0.0318, 0.3935, 0.6171], ["O", 0.9826, 0.9832, 0.5802], ["O", 0.6399, 0.6857, 0.7924], ["P", 0.8835, 0.5719, 0.6937], ["Ba", 0.9716, 0.6361, 0.9299], ["O", 0.0354, 0.6077, 0.8491], ["O", 0.2753, 0.3692, 0.8966], ["P", 0.4398, 0.0631, 0.659], ["O", 0.5079, 0.707, 0.7535], ["Ba", 0.1932, 0.8778, 0.7085], ["O", 0.2148, 0.9141, 0.7768], ["O", 0.3583, 0.7514, 0.7194], ["O", 0.3627, 0.0915, 0.7406], ["O", 0.5055, 0.1581, 0.6347], ["Ba", 0.8147, 0.8863, 0.8918], ["O", 0.6881, 0.6727, 0.927], ["O", 0.1407, 0.31, 0.5823], ["O", 0.8923, 0.7186, 0.6947], ["Ba", 0.6475, 0.2428, 0.9223], ["O", 0.3355, 0.7022, 0.9673], ["O", 0.0026, 0.1895, 0.7495], ["O", 0.666, 0.8043, 0.9677], ["P", 0.9058, 0.5028, 0.7564], ["O", 0.8851, 0.2338, 0.6926], ["O", 0.8798, 0.2255, 0.8257], ["O", 0.0161, 0.9742, 0.7303], ["O", 0.4187, 0.1745, 0.7887], ["Ba", 0.5214, 0.404, 0.6207], ["O", 0.9792, 0.5176, 0.5786], ["O", 0.1549, 0.0164, 0.8324], ["O", 0.4979, 0.4992, 0.8662], ["O", 0.7738, 0.5271, 0.8397], ["O", 0.5517, 0.049, 0.6754], ["Ba", 0.6259, 0.2184, 0.7184], ["Ba", 0.124, 0.4126, 0.7145], ["O", 0.8534, 0.5226, 0.7263], ["Ba", 0.1852, 0.6762, 0.6245], ["O", 0.0642, 0.545, 0.7549], ["Ba", 0.8011, 0.2745, 0.65], ["P", 0.2665, 0.2011, 0.6755], ["O", 0.3194, 0.2432, 0.8571], ["O", 0.8527, 0.4672, 0.8854], ["O", 0.1682, 0.8247, 0.5832], ["P", 0.3045, 0.0745, 0.7691], ["P", 0.5063, 0.7002, 0.7862], ["O", 0.4748, 0.9731, 0.9669], ["Ba", 0.2045, 0.1305, 0.93], ["Ba", 0.7671, 0.7227, 0.7418], ["O", 0.5818, 0.9684, 0.7401], ["P", 0.5045, 0.8332, 0.5927], ["O", 0.0267, 0.5842, 0.6855], ["Ba", 0.9172, 0.7992, 0.8148], ["Ba", 0.0708, 0.4125, 0.8786], ["O", 0.5052, 0.5193, 0.581], ["P", 0.8943, 0.1259, 0.845], ["P", 0.333, 0.8378, 0.9555], ["O", 0.2802, 0.2963, 0.6987], ["O", 0.0743, 0.1962, 0.8457], ["O", 0.1173, 0.3115, 0.9643], ["O", 0.8856, 0.6082, 0.7741], ["O", 0.3179, 0.8374, 0.9261], ["O", 0.3946, 0.1555, 0.6801], ["O", 0.3513, 0.1857, 0.5825], ["O", 0.5102, 0.8366, 0.7962], ["O", 0.6834, 0.3513, 0.966], ["P", 0.0074, 0.259, 0.6023], ["O", 0.8432, 0.1827, 0.9665], ["O", 0.6403, 0.8346, 0.5807], ["P", 0.3995, 0.3672, 0.8821], ["O", 0.7489, 0.4506, 0.6808], ["O", 0.0093, 0.9818, 0.9663], ["O", 0.9799, 0.1439, 0.6224], ["O", 0.1863, 0.1322, 0.768], ["P", 0.9736, 0.2506, 0.9457], ["P", 0.8885, 0.5776, 0.8619], ["O", 0.8055, 0.6676, 0.9692], ["O", 0.0143, 0.5364, 0.9694], ["O", 0.2975, 0.274, 0.6483], ["O", 0.8291, 0.9669, 0.8378], ["O", 0.868, 0.199, 0.5827], ["O", 0.6181, 0.8015, 0.7098], ["O", 0.7999, 0.3446, 0.7621], ["O", 0.8346, 0.6468, 0.5794], ["O", 0.9146, 0.9608, 0.7754], ["O", 0.2985, 0.9218, 0.654], ["Ba", 0.8625, 0.0009, 0.6858], ["O", 0.3618, 0.1731, 0.9677], ["P", 0.0291, 0.0651, 0.7551], ["P", 0.1586, 0.1111, 0.8544], ["P", 0.8441, 0.5166, 0.591], ["O", 0.5314, 0.5329, 0.9673], ["O", 0.3679, 0.5643, 0.7945], ["O", 0.8551, 0.1416, 0.8737], ["O", 0.0981, 0.0415, 0.8811], ["Ba", 0.2056, 0.6941, 0.7991], ["Ba", 0.5184, 0.4136, 0.8165], ["O", 0.7059, 0.3734, 0.5808], ["O", 0.3633, 0.6981, 0.5801], ["O", 0.9612, 0.1334, 0.9274]]}, "structure_after_r2scan": {"lattice_angstrom": [[9.228, 5.328, 0.0], [-9.228, 5.328, 0.0], [0.0, 0.0, 49.976]], "sites_fractional": [["Si", 0.9982, 0.5021, 0.5456], ["Si", 0.1666, 0.832, 0.5509], ["Si", 0.9975, 0.9949, 0.5487], ["Si", 0.1627, 0.3272, 0.5488], ["Si", 0.3361, 0.6675, 0.5465], ["Si", 0.3347, 0.1681, 0.5508], ["Si", 0.5003, 0.5008, 0.5503], ["Si", 0.6672, 0.8348, 0.547], ["Si", 0.4985, 0.9966, 0.5476], ["Si", 0.6673, 0.3364, 0.5468], ["Si", 0.8347, 0.6682, 0.5463], ["Si", 0.838, 0.1689, 0.5488], ["C", 0.1681, 0.6666, 0.5361], ["C", 0.3334, 0.9996, 0.537], ["C", 0.1665, 0.1649, 0.5363], ["C", 0.3307, 0.4969, 0.5369], ["C", 0.5007, 0.8332, 0.5341], ["C", 0.5006, 0.3344, 0.5363], ["C", 0.6673, 0.6683, 0.5361], ["C", 0.8326, 0.0018, 0.5358], ["C", 0.6679, 0.1669, 0.5374], ["C", 0.8323, 0.5003, 0.5337], ["C", 0.002, 0.8313, 0.5355], ["C", 0.0004, 0.3348, 0.5358], ["Si", 0.167, 0.6671, 0.498], ["Si", 0.3327, 0.9998, 0.4988], ["Si", 0.1671, 0.1663, 0.4986], ["Si", 0.3325, 0.4985, 0.4985], ["Si", 0.5, 0.8333, 0.4972], ["Si", 0.4996, 0.3334, 0.4985], ["Si", 0.6668, 0.6669, 0.4981], ["Si", 0.8332, 0.0004, 0.4981], ["Si", 0.6666, 0.1663, 0.4983], ["Si", 0.8328, 0.5002, 0.4969], ["Si", 0.001, 0.8333, 0.4981], ["Si", 0.0004, 0.3332, 0.4978], ["C", 0.1667, 0.5, 0.4855], ["C", 0.3333, 0.8333, 0.4855], ["C", 0.1667, 1.0, 0.4855], ["C", 0.3333, 0.3333, 0.4855], ["C", 0.5, 0.6667, 0.4855], ["C", 0.5, 0.1667, 0.4855], ["C", 0.6667, 0.5, 0.4855], ["C", 0.8333, 0.8333, 0.4855], ["C", 0.6667, 1.0, 0.4855], ["C", 0.8333, 0.3333, 0.4855], ["C", 0.0, 0.6667, 0.4855], ["C", 0.0, 0.1667, 0.4855], ["Si", 0.1667, 0.5, 0.4476], ["Si", 0.3333, 0.8333, 0.4476], ["Si", 0.1667, 1.0, 0.4476], ["Si", 0.3333, 0.3333, 0.4476], ["Si", 0.5, 0.6667, 0.4476], ["Si", 0.5, 0.1667, 0.4476], ["Si", 0.6667, 0.5, 0.4476], ["Si", 0.8333, 0.8333, 0.4476], ["Si", 0.6667, 1.0, 0.4476], ["Si", 0.8333, 0.3333, 0.4476], ["Si", 0.0, 0.6667, 0.4476], ["Si", 0.0, 0.1667, 0.4476], ["C", 0.1667, 0.6667, 0.435], ["C", 0.3333, 0.0, 0.435], ["C", 0.1667, 0.1667, 0.435], ["C", 0.3333, 0.5, 0.435], ["C", 0.5, 0.8333, 0.435], ["C", 0.5, 0.3333, 0.435], ["C", 0.6667, 0.6667, 0.435], ["C", 0.8333, 0.0, 0.435], ["C", 0.6667, 0.1667, 0.435], ["C", 0.8333, 0.5, 0.435], ["C", 0.0, 0.8333, 0.435], ["C", 0.0, 0.3333, 0.435], ["Si", 0.1667, 0.6667, 0.3972], ["Si", 0.3333, 0.0, 0.3972], ["Si", 0.1667, 0.1667, 0.3972], ["Si", 0.3333, 0.5, 0.3972], ["Si", 0.5, 0.8333, 0.3972], ["Si", 0.5, 0.3333, 0.3972], ["Si", 0.6667, 0.6667, 0.3972], ["Si", 0.8333, 0.0, 0.3972], ["Si", 0.6667, 0.1667, 0.3972], ["Si", 0.8333, 0.5, 0.3972], ["Si", 0.0, 0.8333, 0.3972], ["Si", 0.0, 0.3333, 0.3972], ["C", 1.0, 0.5, 0.3847], ["C", 0.1667, 0.8333, 0.3847], ["C", 0.0, 0.0, 0.3847], ["C", 0.1667, 0.3333, 0.3847], ["C", 0.3333, 0.6667, 0.3847], ["C", 0.3333, 0.1667, 0.3847], ["C", 0.5, 0.5, 0.3847], ["C", 0.6667, 0.8333, 0.3847], ["C", 0.5, 1.0, 0.3847], ["C", 0.6667, 0.3333, 0.3847], ["C", 0.8333, 0.6667, 0.3847], ["C", 0.8333, 0.1667, 0.3847], ["Si", 1.0, 0.5, 0.3468], ["Si", 0.1667, 0.8333, 0.3468], ["Si", 0.0, 0.0, 0.3468], ["Si", 0.1667, 0.3333, 0.3468], ["Si", 0.3333, 0.6667, 0.3468], ["Si", 0.3333, 0.1667, 0.3468], ["Si", 0.5, 0.5, 0.3468], ["Si", 0.6667, 0.8333, 0.3468], ["Si", 0.5, 1.0, 0.3468], ["Si", 0.6667, 0.3333, 0.3468], ["Si", 0.8333, 0.6667, 0.3468], ["Si", 0.8333, 0.1667, 0.3468], ["C", 0.1667, 0.6667, 0.3342], ["C", 0.3333, 0.0, 0.3342], ["C", 0.1667, 0.1667, 0.3342], ["C", 0.3333, 0.5, 0.3342], ["C", 0.5, 0.8333, 0.3342], ["C", 0.5, 0.3333, 0.3342], ["C", 0.6667, 0.6667, 0.3342], ["C", 0.8333, 0.0, 0.3342], ["C", 0.6667, 0.1667, 0.3342], ["C", 0.8333, 0.5, 0.3342], ["C", 0.0, 0.8333, 0.3342], ["C", 0.0, 0.3333, 0.3342], ["H", 0.1667, 0.6667, 0.3128], ["H", 0.3333, 0.0, 0.3128], ["H", 0.1667, 0.1667, 0.3128], ["H", 0.3333, 0.5, 0.3128], ["H", 0.5, 0.8333, 0.3128], ["H", 0.5, 0.3333, 0.3128], ["H", 0.6667, 0.6667, 0.3128], ["H", 0.8333, 0.0, 0.3128], ["H", 0.6667, 0.1667, 0.3128], ["H", 0.8333, 0.5, 0.3128], ["H", 0.0, 0.8333, 0.3128], ["H", 0.0, 0.3333, 0.3128], ["Si", 0.0014, 0.5084, 0.0001], ["Si", 0.1698, 0.8345, 0.0017], ["Si", 0.0017, 0.9973, 0.9982], ["Si", 0.1548, 0.3275, 0.9983], ["Si", 0.3316, 0.6704, 0.0006], ["Si", 0.3383, 0.17, 0.9982], ["Si", 0.5013, 0.5009, 0.001], ["Si", 0.6681, 0.8329, 0.0018], ["Si", 0.4981, 0.0002, 0.0018], ["Si", 0.6703, 0.3393, 0.9977], ["Si", 0.8316, 0.666, 0.0027], ["Si", 0.8336, 0.1684, 0.0004], ["C", 0.17, 0.6699, 0.014], ["C", 0.3338, 0.0024, 0.0134], ["C", 0.1673, 0.1682, 0.0111], ["C", 0.3289, 0.4985, 0.0096], ["C", 0.5013, 0.8337, 0.0128], ["C", 0.5024, 0.3364, 0.0121], ["C", 0.6652, 0.6672, 0.0145], ["C", 0.8343, 0.001, 0.012], ["C", 0.6658, 0.1678, 0.0113], ["C", 0.8325, 0.501, 0.0133], ["C", 0.0012, 0.832, 0.0126], ["C", 0.9976, 0.3358, 0.0125], ["Si", 0.1672, 0.6672, 0.051], ["Si", 0.3333, 0.0008, 0.0506], ["Si", 0.1668, 0.1671, 0.0493], ["Si", 0.3315, 0.4988, 0.0497], ["Si", 0.5001, 0.8333, 0.0507], ["Si", 0.5007, 0.3339, 0.0499], ["Si", 0.6664, 0.6663, 0.0514], ["Si", 0.8339, 0.0004, 0.0501], ["Si", 0.6665, 0.1673, 0.05], ["Si", 0.8328, 0.4997, 0.0505], ["Si", 0.0008, 0.8331, 0.0505], ["Si", 0.9996, 0.3335, 0.0502], ["C", 0.1667, 0.5, 0.0629], ["C", 0.3333, 0.8333, 0.0629], ["C", 0.1667, 1.0, 0.0629], ["C", 0.3333, 0.3333, 0.0629], ["C", 0.5, 0.6667, 0.0629], ["C", 0.5, 0.1667, 0.0629], ["C", 0.6667, 0.5, 0.0629], ["C", 0.8333, 0.8333, 0.0629], ["C", 0.6667, 1.0, 0.0629], ["C", 0.8333, 0.3333, 0.0629], ["C", 0.0, 0.6667, 0.0629], ["C", 0.0, 0.1667, 0.0629], ["Si", 0.1667, 0.5, 0.1008], ["Si", 0.3333, 0.8333, 0.1008], ["Si", 0.1667, 1.0, 0.1008], ["Si", 0.3333, 0.3333, 0.1008], ["Si", 0.5, 0.6667, 0.1008], ["Si", 0.5, 0.1667, 0.1008], ["Si", 0.6667, 0.5, 0.1008], ["Si", 0.8333, 0.8333, 0.1008], ["Si", 0.6667, 1.0, 0.1008], ["Si", 0.8333, 0.3333, 0.1008], ["Si", 0.0, 0.6667, 0.1008], ["Si", 0.0, 0.1667, 0.1008], ["C", 0.1667, 0.6667, 0.1134], ["C", 0.3333, 0.0, 0.1134], ["C", 0.1667, 0.1667, 0.1134], ["C", 0.3333, 0.5, 0.1134], ["C", 0.5, 0.8333, 0.1134], ["C", 0.5, 0.3333, 0.1134], ["C", 0.6667, 0.6667, 0.1134], ["C", 0.8333, 0.0, 0.1134], ["C", 0.6667, 0.1667, 0.1134], ["C", 0.8333, 0.5, 0.1134], ["C", 0.0, 0.8333, 0.1134], ["C", 0.0, 0.3333, 0.1134], ["Si", 0.1667, 0.6667, 0.1512], ["Si", 0.3333, 0.0, 0.1512], ["Si", 0.1667, 0.1667, 0.1512], ["Si", 0.3333, 0.5, 0.1512], ["Si", 0.5, 0.8333, 0.1512], ["Si", 0.5, 0.3333, 0.1512], ["Si", 0.6667, 0.6667, 0.1512], ["Si", 0.8333, 0.0, 0.1512], ["Si", 0.6667, 0.1667, 0.1512], ["Si", 0.8333, 0.5, 0.1512], ["Si", 0.0, 0.8333, 0.1512], ["Si", 0.0, 0.3333, 0.1512], ["C", 1.0, 0.5, 0.1636], ["C", 0.1667, 0.8333, 0.1636], ["C", 0.0, 0.0, 0.1636], ["C", 0.1667, 0.3333, 0.1636], ["C", 0.3333, 0.6667, 0.1636], ["C", 0.3333, 0.1667, 0.1636], ["C", 0.5, 0.5, 0.1636], ["C", 0.6667, 0.8333, 0.1636], ["C", 0.5, 1.0, 0.1636], ["C", 0.6667, 0.3333, 0.1636], ["C", 0.8333, 0.6667, 0.1636], ["C", 0.8333, 0.1667, 0.1636], ["Si", 1.0, 0.5, 0.2015], ["Si", 0.1667, 0.8333, 0.2015], ["Si", 0.0, 0.0, 0.2015], ["Si", 0.1667, 0.3333, 0.2015], ["Si", 0.3333, 0.6667, 0.2015], ["Si", 0.3333, 0.1667, 0.2015], ["Si", 0.5, 0.5, 0.2015], ["Si", 0.6667, 0.8333, 0.2015], ["Si", 0.5, 1.0, 0.2015], ["Si", 0.6667, 0.3333, 0.2015], ["Si", 0.8333, 0.6667, 0.2015], ["Si", 0.8333, 0.1667, 0.2015], ["C", 0.1667, 0.6667, 0.2141], ["C", 0.3333, 0.0, 0.2141], ["C", 0.1667, 0.1667, 0.2141], ["C", 0.3333, 0.5, 0.2141], ["C", 0.5, 0.8333, 0.2141], ["C", 0.5, 0.3333, 0.2141], ["C", 0.6667, 0.6667, 0.2141], ["C", 0.8333, 0.0, 0.2141], ["C", 0.6667, 0.1667, 0.2141], ["C", 0.8333, 0.5, 0.2141], ["C", 0.0, 0.8333, 0.2141], ["C", 0.0, 0.3333, 0.2141], ["H", 0.1667, 0.6667, 0.2356], ["H", 0.3333, 0.0, 0.2356], ["H", 0.1667, 0.1667, 0.2356], ["H", 0.3333, 0.5, 0.2356], ["H", 0.5, 0.8333, 0.2356], ["H", 0.5, 0.3333, 0.2356], ["H", 0.6667, 0.6667, 0.2356], ["H", 0.8333, 0.0, 0.2356], ["H", 0.6667, 0.1667, 0.2356], ["H", 0.8333, 0.5, 0.2356], ["H", 0.0, 0.8333, 0.2356], ["H", 0.0, 0.3333, 0.2356], ["O", 0.4425, 0.2601, 0.9], ["O", 0.8822, 0.6675, 0.873], ["O", 0.2011, 0.8417, 0.9679], ["O", 0.4912, 0.8199, 0.6218], ["P", 0.6673, 0.6686, 0.9569], ["O", 0.9558, 0.3598, 0.9307], ["Ba", 0.7098, 0.0169, 0.7836], ["P", 0.4725, 0.7425, 0.7287], ["O", 0.5065, 0.9704, 0.5809], ["O", 0.8369, 0.5081, 0.6211], ["O", 0.095, 0.0083, 0.6735], ["Ba", 0.1386, 0.003, 0.6159], ["O", 0.0157, 0.3758, 0.6179], ["O", 0.9774, 0.9763, 0.5797], ["O", 0.6007, 0.6193, 0.7925], ["P", 0.8418, 0.5008, 0.6955], ["Ba", 0.9221, 0.5861, 0.9294], ["O", 0.0041, 0.5474, 0.8487], ["O", 0.253, 0.3323, 0.8965], ["P", 0.4074, 0.0162, 0.6593], ["O", 0.4623, 0.6334, 0.7538], ["Ba", 0.1534, 0.8132, 0.7063], ["O", 0.1636, 0.8411, 0.7815], ["O", 0.3186, 0.6868, 0.7197], ["O", 0.3139, 0.0004, 0.7428], ["O", 0.472, 0.1168, 0.6357], ["Ba", 0.7598, 0.8136, 0.8838], ["O", 0.682, 0.6678, 0.9275], ["O", 0.1352, 0.3083, 0.5824], ["O", 0.8491, 0.6467, 0.6963], ["Ba", 0.6003, 0.194, 0.927], ["O", 0.3367, 0.7042, 0.967], ["O", 0.9593, 0.1133, 0.7473], ["O", 0.6634, 0.8039, 0.968], ["P", 0.8554, 0.4253, 0.7579], ["O", 0.8446, 0.1717, 0.6921], ["O", 0.8597, 0.1839, 0.8236], ["O", 0.9773, 0.8984, 0.7297], ["O", 0.373, 0.1038, 0.7894], ["Ba", 0.4988, 0.3683, 0.6202], ["O", 0.9724, 0.5091, 0.5791], ["O", 0.1258, 0.9641, 0.8343], ["O", 0.4729, 0.4526, 0.8652], ["O", 0.7451, 0.474, 0.8389], ["O", 0.5178, 0.9956, 0.6748], ["Ba", 0.5848, 0.1445, 0.719], ["Ba", 0.0839, 0.3487, 0.7153], ["O", 0.8031, 0.4447, 0.7276], ["Ba", 0.179, 0.6544, 0.6215], ["O", 0.0137, 0.4675, 0.7565], ["Ba", 0.7729, 0.2218, 0.6488], ["P", 0.2366, 0.1523, 0.6772], ["O", 0.2897, 0.1927, 0.8586], ["O", 0.8186, 0.4146, 0.885], ["O", 0.1644, 0.8178, 0.5828], ["P", 0.2568, 0.9967, 0.771], ["P", 0.4639, 0.6277, 0.7866], ["O", 0.4776, 0.9747, 0.968], ["Ba", 0.1784, 0.0906, 0.9301], ["Ba", 0.7204, 0.6466, 0.7423], ["O", 0.5524, 0.8967, 0.7396], ["P", 0.5052, 0.8324, 0.5925], ["O", 0.9882, 0.5171, 0.6888], ["Ba", 0.8996, 0.7456, 0.8133], ["Ba", 0.0295, 0.3492, 0.8806], ["O", 0.5024, 0.5096, 0.5818], ["P", 0.8718, 0.0798, 0.842], ["P", 0.3366, 0.841, 0.9555], ["O", 0.2443, 0.235, 0.7019], ["O", 0.0497, 0.1502, 0.8447], ["O", 0.1151, 0.31, 0.9646], ["O", 0.833, 0.5295, 0.7753], ["O", 0.3403, 0.8577, 0.9262], ["O", 0.359, 0.0991, 0.6818], ["O", 0.3419, 0.1757, 0.5826], ["O", 0.4633, 0.7616, 0.7967], ["O", 0.6862, 0.3515, 0.9659], ["P", 0.999, 0.2476, 0.602], ["O", 0.8403, 0.1731, 0.9669], ["O", 0.641, 0.8346, 0.5805], ["P", 0.374, 0.3247, 0.8821], ["O", 0.7117, 0.3815, 0.6813], ["O", 0.9992, 0.98, 0.967], ["O", 0.9737, 0.1298, 0.6212], ["O", 0.1415, 0.0575, 0.7678], ["P", 0.9713, 0.2466, 0.9463], ["P", 0.8583, 0.5221, 0.8612], ["O", 0.8027, 0.6674, 0.9693], ["O", 0.0168, 0.5409, 0.9693], ["O", 0.2807, 0.2397, 0.6514], ["O", 0.8089, 0.9244, 0.8321], ["O", 0.8615, 0.1901, 0.5822], ["O", 0.5709, 0.7199, 0.7095], ["O", 0.7505, 0.267, 0.7635], ["O", 0.8315, 0.6401, 0.5799], ["O", 0.8694, 0.8872, 0.7737], ["O", 0.2657, 0.8759, 0.6535], ["Ba", 0.8259, 0.9396, 0.6887], ["O", 0.3584, 0.1705, 0.9668], ["P", 0.987, 0.9909, 0.7539], ["P", 0.1277, 0.0622, 0.8554], ["P", 0.836, 0.5072, 0.5915], ["O", 0.5289, 0.5323, 0.9675], ["O", 0.3285, 0.4893, 0.795], ["O", 0.8202, 0.0795, 0.8705], ["O", 0.0583, 0.9956, 0.8818], ["Ba", 0.1584, 0.6091, 0.8007], ["Ba", 0.4894, 0.3487, 0.8165], ["O", 0.6991, 0.3657, 0.5806], ["O", 0.3644, 0.6965, 0.58], ["O", 0.9647, 0.138, 0.9266]]}, "definitions": "The barrier for holes is the channel's valence edge less the insulator's, and that for electrons is the insulator's conduction edge less the channel's. By our own rule, the glass's valence edge passes over one filled level for every 20 anions, which in oxides usually puts it 0.2 to 0.7 eV under the highest, and with nitrogen can put it further. Its conduction edge passes over up to as many empty levels that are spread over fewer than ten atoms.", "run_times": ["r²SCAN and HSE06 on the channel's crystal (8 atoms): 8 s on 16 vCPUs (Intel Xeon).", "melt, quench and vibrations of the glass with PET-MAD, 6 runs (99 atoms): 2,011 to 3,198 s each on 4 vCPUs (AMD EPYC).", "r²SCAN relaxation of the glass in the DFT code, 6 runs (99 atoms): 375 to 637 s each on 16 vCPUs (AMD EPYC, Intel Xeon).", "levels of the glass in the DFT code, once with HSE06 and twice with dielectric-dependent PBE0, 6 runs (99 atoms): 224 to 666 s each on 16 vCPUs (AMD EPYC, Intel Xeon).", "melt and quench of the insulator on the channel with PET-MAD, 10 runs (279 atoms): 1,314 to 1,644 s each on 16 vCPUs (AMD EPYC).", "r²SCAN relaxation of the stack in the DFT code, 10 runs (375 atoms): 294 to 731 s each on 16 vCPUs (Intel Xeon)."]}